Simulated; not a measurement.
{"formula": "MgMoO4", "space_group": "Cmcm", "property": "Seebeck coefficient against doping and temperature", "of": {"carriers": "holes"}, "method": {"name": "Boltzmann equation at a constant relaxation time, on HSE06's bands with spin–orbit coupling, as our own script fitted them to its levels and r²SCAN's", "program": "The DFT code and BoltzTraP2 26.3.1", "known_error": "In our only tests with gaps over 1 eV in r²SCAN, on three oxides and TiCoSb, whose gaps reach 2.2 eV, it fell short of all 14 measured coefficients, typically by a third."}, "notes": ["BoltzTraP2 interpolated the bands from 190 k-points that symmetry leaves distinct, and misses further points near the edges by about 1 meV.", "Each mass is that of one parabolic band with as many holes and the same conductivity or Seebeck coefficient.", "The values without an axis are for grains of all orientations side by side.", "While one sign of carrier conducts, the coefficient depends on how the relaxation time changes with energy, and not on its length. The second set of values has scattering in proportion to the density of states, which in doped crystals missed measurements by more, nearly always falling short, and sometimes had the wrong sign.", "The highest power factor is sought among the dopings of 10¹⁷ to 10²¹ per cm³ that give the coefficient the carriers' own sign, and leave the Fermi level within 0.5 eV of the gap.", "Doping only moves the Fermi level in the static crystal's bands, which is crude at 10²¹ per cm³. Phonon drag and polarons are left out, and whether the crystal can be so doped or so heated isn't calculated.", "The remaining notes are on the crystal's structure and ground state.", "In a wide-gap oxide of Ti, V, Nb, Ta, Mo or W, the gap in r²SCAN is typically 0 to 15% below the measured edge of absorption, by our tests."], "caution": "The crystal's structure or ground state is in some doubt; see the notes after the results.", "values": {"net_doping_per_cm3": [1e+18, 1e+19, 1e+20, 1e+21], "seebeck_coefficient_microvolt_per_K": {"300 K": [559, 362, 179, 64], "600 K": [665, 467, 275, 116], "900 K": [732, 534, 338, 161]}, "seebeck_coefficient_with_scattering_by_density_of_states_microvolt_per_K": {"300 K": [498, 302, 124, 2], "600 K": [590, 392, 200, 38], "900 K": [650, 451, 256, 77]}, "seebeck_coefficient_by_axis_microvolt_per_K": {"a": {"300 K": [564, 367, 184, 70], "600 K": [673, 475, 282, 119], "900 K": [734, 536, 340, 159]}, "b": {"300 K": [544, 346, 160, 4], "600 K": [624, 426, 232, 71], "900 K": [702, 505, 310, 157]}, "c": {"300 K": [554, 357, 174, 64], "600 K": [661, 464, 272, 120], "900 K": [734, 536, 342, 169]}}, "conductivity_over_relaxation_time_1e18_per_ohm_m_s": {"300 K": [0.02, 0.2, 2.0, 16], "600 K": [0.017, 0.17, 1.7, 14], "900 K": [0.013, 0.13, 1.3, 11]}, "conductivity_over_relaxation_time_by_axis_1e18_per_ohm_m_s": {"a": {"300 K": [0.039, 0.39, 3.9, 35], "600 K": [0.036, 0.35, 3.5, 30], "900 K": [0.028, 0.28, 2.8, 23]}, "b": {"300 K": [0.0081, 0.08, 0.74, 3.4], "600 K": [0.0055, 0.055, 0.51, 2.7], "900 K": [0.0036, 0.035, 0.34, 2.3]}, "c": {"300 K": [0.013, 0.13, 1.3, 9.7], "600 K": [0.011, 0.11, 1.1, 8.5], "900 K": [0.0086, 0.086, 0.84, 7.0]}}, "fermi_level_below_the_valence_band_top_eV": {"300 K": [-0.1, -0.04, 0.03, 0.18], "600 K": [-0.27, -0.15, -0.02, 0.15], "900 K": [-0.47, -0.29, -0.11, 0.1]}, "conductivity_mass_in_electron_masses": {"300 K": [1.4, 1.4, 1.4, 1.8], "600 K": [1.6, 1.6, 1.7, 2.1], "900 K": [2.1, 2.1, 2.1, 2.6]}, "seebeck_mass_in_electron_masses": {"300 K": [1.7, 1.7, 1.7, 2.2], "600 K": [1.9, 1.9, 1.9, 2.2], "900 K": [2.1, 2.1, 2.1, 2.3]}, "highest_power_factor_over_relaxation_time_1e10_W_per_m_K2_s": {"300 K": 7.0, "600 K": 19, "900 K": 28}, "doping_at_that_power_factor_per_cm3": {"300 K": 4e+20, "600 K": 6e+20, "900 K": 1e+21}, "seebeck_coefficient_at_that_power_factor_microvolt_per_K": {"300 K": 104, "600 K": 143, "900 K": 164}, "gap_of_these_bands_eV": 5.43}, "structure": {"cell": {"a": 5.738, "b": 8.616, "c": 6.351}, "sites": [["Mg", "4a", 0, 0, 0], ["Mo", "4c", 0, 0.3562, 0.25], ["O", "8f", 0, 0.2376, 0.0296], ["O", "8g", 0.2421, 0.9763, 0.25]], "relaxed_in": "r²SCAN", "starting_structure": "a calculated one from the Open Quantum Materials Database"}, "ground_state": {"method": "r²SCAN", "program": "dft", "energy_above_hull_meV_per_atom": 8, "magnetic_order": "none"}, "notes_on_the_results": {"notes": ["The bands are r²SCAN's, corrected by a fit to HSE06's own levels at 42 k-points. Near the edges the fit misses a point that is left out of it by about 2 meV, on average.", "The bands have a gap of 5.43 eV, against a gap of 4.33 eV in r²SCAN with spin–orbit coupling.", "Within 0.3 eV of their top, the valence bands have maxima at the zone-boundary point k = (0, 1, 0) (one valley). Here k is in the reciprocal axes of the conventional cell. Valleys with a barrier of under 15 meV between them count as one.", "The remaining notes are on the crystal's structure and ground state.", "The crystal lies 8 meV per atom above another structure of this formula, a measured one (COD 2300504) in space group C2/m."]}, "run_times": {"this_property": ["r²SCAN+SOC single point with band energies, 5 runs (12 atoms, 60 k-points): from 7 s (bands at 12 k-points) to 18 s (bands at 124 k-points) on 16 vCPUs (AMD EPYC), summing to 57 s.", "Gaussian-process model of a hybrid's correction to the bands, 3 runs: 2 s each on 4 vCPUs (Intel Xeon), summing to 6 s.", "HSE06+SOC single point with band energies, 2 runs (12 atoms, 36 k-points, light settings): 52 s (bands at 12 k-points) and 54 s (bands at 18 k-points) on 16 vCPUs (AMD EPYC).", "BoltzTraP2, band interpolation and Boltzmann transport (12 atoms, 13 bands, 190 irreducible k-points): 8 s on 4 vCPUs (Intel Xeon).", "BoltzTraP2, band interpolation and search for valleys (12 atoms, 13 bands, 190 irreducible k-points): 3 s on 4 vCPUs (Intel Xeon).", "Together these used 45 vCPU-minutes."]}}